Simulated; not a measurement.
{"formula": "Al2AmCmO6", "space_group": "Imm2", "property": "relaxed structure and formation energy", "method": {"name": "r²SCAN", "program": "dft", "known_error": "On compounds of Pa to Cm in our tests, with or without rVV10, it missed over 50 measured formation enthalpies by 0.07 to 0.08 eV per atom and 147 volumes by 2.2% on average."}, "notes": ["DFT took every step of the relaxation. No distortion of lower symmetry was looked for, except any that an order of spins or orbitals brings, so the crystal may be unstable against one.", "The values with spin–orbit coupling rest on a further run, with no atom moved and the spins started along c. All the others leave it out. With Pa to Cm we haven't tested the coupling's effect on the formation energy against measurement, and it can differ much between functionals and between programs.", "The hull is built from a list of measured and predicted phases of these elements, in the same method. Most of those were relaxed by a learned potential and then loosely by DFT, which in a few left the potential's cell as it was.", "In our tests the cohesive energies of Th to Cm missed by up to 1 eV per atom.", "The density takes Am's mass number as 243.", "The density takes Cm's mass number as 247.", "A label such as O1 counts that element's sites, in the structure's order.", "Nearly all the compounds of Am and Cm from which the hull is built are copies of like elements' compounds, so a missing competing phase is likelier than usual.", "A partly filled 5f shell has several states in r²SCAN, and a calculation can end in one that is up to 0.1 eV per atom above the lowest, with another gap and another ranking of the magnetic orders. An order of the 5f electrons can distort a crystal far more here than it really does: in our tests it strained a cubic one by 3.5%. In our tests against measurement, r²SCAN bound trivalent americium too weakly, by about 0.8 eV for each Am atom, and tetravalent by 0.4. So it can make americium divalent where it really isn't.", "The moments on americium are the spins alone, without the orbital moment. In trivalent americium, the usual kind, the orbital moment cancels the spin, so americium may really have no moment.", "Its two gaps alone don't show whether spin–orbit coupling has inverted the bands.", "r²SCAN can choose the wrong magnetic order, or give one to a crystal that really has none."], "structure": {"cell": {"a": 5.297, "b": 7.456, "c": 5.352}, "sites": [["Al", "4d", 0, 0.2499, 0], ["Am", "2a", 0, 0, 0.4949], ["Cm", "2b", 0, 0.5, 0.5052], ["O", "2a", 0, 0, 0.9378], ["O", "2b", 0, 0.5, 0.065], ["O", "8e", 0.2494, 0.2841, 0.7491]], "relaxed_in": "r²SCAN", "before_relaxation": {"source": "a guess, made by putting other elements into another crystal's structure, with its cell estimated from like compounds, by learned potentials and a fit to DFT's volumes", "space_group": "Cm", "cell": {"a": 7.465, "b": 7.456, "c": 5.279, "beta": 134.63}, "sites": [["Al", "4b", 0, 0.2499, 0], ["Am", "2a", 0.0042, 0, 0.504], ["Cm", "2a", 0.4948, 0, 0.4964], ["O", "2a", 0.5602, 0, 0.0476], ["O", "2a", 0.941, 0, 0.9522], ["O", "4b", 0.2501, 0.2126, 0.9997], ["O", "4b", 0.25, 0.2238, 0.5001]]}}, "values": {"formation_energy_eV_per_atom": -3.384, "energy_above_hull_meV_per_atom": 9, "cohesive_energy_eV_per_atom": 6.41, "band_gap_eV": 0.12, "gap_is_direct": false, "least_direct_gap_eV": 0.42, "density_g_per_cm3": 10.06, "volume_Å3_per_atom": 10.57, "magnetic_order": "ferrimagnetic", "kind_of_order_is_decided_in_this_method": true, "net_moment_μB_per_formula_unit": 1.0, "formation_energy_with_spin_orbit_eV_per_atom": -3.385, "band_gap_with_spin_orbit_eV": 0.06, "dimensions_of_bonding": 3, "is_polar": true, "nearest_neighbours_Å": {"Al–O": 1.89, "Cm–O": 2.36, "Am–O": 2.37}, "neighbours": {"Al": "6 O (1 at 1.89 and 5 at 1.90 Å) [AlO₆ octahedron]", "Am": "11 O at 2.37 to 2.84 Å [1 more O at 2.98 Å]", "Cm": "11 O at 2.36 to 2.85 Å [1 more O at 3.00 Å]", "O1": "2 Al at 1.89 Å (160° apart), 1 Am at 2.37 Å and 2 Cm at 2.67 Å", "O2": "2 Al at 1.90 Å (159° apart), 1 Cm at 2.36 Å and 2 Am at 2.68 Å", "O3": "2 Al at 1.90 Å (165° apart), 2 Cm at 2.46 and 2.85 Å and 2 Am at 2.47 and 2.84 Å"}, "shortest_distances_of_other_pairs_Å": {"Al–Cm": 3.24, "Al–Am": 3.24, "Al–Al": 3.73, "Am–Cm": 3.73}, "lowest_mixture_of_other_formulas": [{"formula": "AlAmO3", "space_group": "Pnma", "share_of_atoms": 0.5, "formation_energy_eV_per_atom": -3.312, "structure_is_by_analogy": true}, {"formula": "AlCmO3", "space_group": "Pnma", "share_of_atoms": 0.5, "formation_energy_eV_per_atom": -3.474, "structure_is_by_analogy": true}], "energy_above_that_mixture_meV_per_atom": 9}, "notes_on_the_results": {"notes": ["The crystal's relaxation began in space group Cm with 10 atoms in the primitive cell, and ended within 0.03 Å of the higher symmetry of space group Imm2.", "Through its 6 O, Al shares faces with 3 Am and 3 Cm, edges with 1 Am and 1 Cm, and corners with 6 Al (Al–O–Al 159 to 165°). Through its 11 O, Am shares faces with 6 Al and 4 Cm, edges with 2 Al and 2 Cm, and corners with 10 Am. Through its 11 O, Cm shares faces with 6 Al and 4 Am, edges with 2 Al and 2 Am, and corners with 10 Cm.", "The formation energy is relative to fcc Al, distorted double hcp Am (antiferromagnetic in r²SCAN, unlike the real metal), antiferromagnetic distorted double hcp Cm and O₂ molecules.", "Another structure of this formula, one built by analogy with a form of CeNdAl₂O₆, in space group Cm, is level with the crystal, and has nearly the same volume.", "The relaxed crystal is itself among the listed phases, one built by analogy with a form of CeNdAl₂O₆.", "Americium and curium have no stable isotopes, so this crystal is radioactive.", "The band gap is indirect, from a point near k = (0.13, 0, 0) to the zone-boundary point k = (0, 1, 0). Both edges of the gap belong to the minority spin. The least direct gap within one spin lies at a point near k = (0.16, 1, 0). r²SCAN puts the filled 5f levels of americium too high and the empty ones too low, so the real gap may be much wider than r²SCAN's, as it was by 1.5 to 2 eV in our tests of three dioxides. Here k is in the reciprocal axes of the conventional cell."]}, "run_times": {"relaxation_and_ground_state": ["r²SCAN single point, 12 runs (spin-polarised): from 34 s (10 atoms, 5×5×5 k-mesh, light settings) to 2.0 min (10 atoms, 384 k-points) on 4 vCPUs (Intel Xeon), summing to 12 min.", "r²SCAN single point (20 atoms, 64 k-points, spin-polarised, light settings): 22 s on 16 vCPUs (Intel Xeon).", "r²SCAN relaxation, 3 runs (10 atoms, spin-polarised): from 54 s (7×7×7 k-mesh, 2 steps) to 3.8 min (7×7×7 k-mesh, 10 steps) on 16 vCPUs (Intel Xeon), summing to 6.1 min.", "r²SCAN single point with band energies, 3 runs (10 atoms, 7×7×7 k-mesh, spin-polarised): from 36 s (bands at 15 k-points) to 1.7 min (bands at 284 k-points) on 16 vCPUs (Intel Xeon), summing to 3.3 min.", "r²SCAN single point with band energies (10 atoms, 5×5×5 k-mesh, bands at 17 k-points, spin-polarised): 64 s on 4 vCPUs (Intel Xeon).", "r²SCAN+SOC single point with band energies, 2 runs (10 atoms, 5×5×5 k-mesh): 77 s (bands at 17 k-points) and 3.3 min (with a search for the band edges over many further k-points) on 16 vCPUs (Intel Xeon).", "Together these used 4.7 vCPU-hours."]}}